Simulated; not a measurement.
{"title": "Infrared bands before and after a step. H* + H* → H₂(g), with one atom from each of two neighbouring top atoms that aren't dimerised (GeH–H and GeH–H) on H-covered Si(001)-2×1", "sort": "recombinative desorption", "process": "epitaxy on Si from the vapour, or its doping, pretreatment or contamination", "equation": "H* + H* → H₂(g)", "surface": "H-covered Si(001)-2×1: rows of dimers, of which one in eight is opened into two units like those of the dihydride. Each dangling bond bears H. The site is two neighbouring top atoms that aren't dimerised (Ge and Ge), which each bear H. Each also has an outer H. In this step one atom leaves each of the two, so that they can dimerise. Both can instead leave one of them, which for H₂ on Si has a far lower barrier, so this needn't be the face's own. In the equation, * marks a group on the surface.", "series": [{"series": "recombinative desorption, as the site changes (reaction: H* + H* → H₂(g); crystal: Si; face: (001)-2×1; cover of the other sites: H; site's atoms: Ge and Ge)", "what_changes": "the site", "here": "with one atom from each of two neighbouring top atoms that aren't dimerised (GeH–H and GeH–H)"}, {"series": "recombinative desorption, as the site's atoms change (reaction: H* + H* → H₂(g); crystal: Si; face: (001)-2×1; cover of the other sites: H; site: two neighbouring top atoms that aren't dimerised)", "what_changes": "the site's atoms", "here": "with one atom from each of two neighbouring top atoms that aren't dimerised (GeH–H and GeH–H)"}, {"series": "recombinative desorption, as the reaction changes (crystal: Si; face: (001)-2×1; cover of the other sites: H; site: two neighbouring top atoms that aren't dimerised; site's atoms: Ge and Ge)", "what_changes": "the reaction", "here": "H* + H* → H₂(g), with one atom from each of two neighbouring top atoms that aren't dimerised (GeH–H and GeH–H)"}], "method": {"structures": "The slab has 7 atomic layers, and was built at the bulk's r²SCAN+rVV10 lattice constants. Its lowest two layers are held, as is the underside's ending of H. The top's reconstruction and cover were chosen, and weren't tested against others. A learned potential (or in a few steps a rule) proposed the step's product, and r²SCAN+rVV10 in our DFT code relaxed it and the surface before the step. Lower forms may exist. The periodic cell is 15.37 by 15.37 Å at 90°, with about 10 Å of vacuum along z. For this record each method relaxed all but the 64 held atoms again, in that same cell, by our quasi-Newton optimiser on VASP's forces, to 0.015 eV/Å unless a doubt says otherwise.", "dft": "Plane-wave PAW DFT in VASP 6.6.1, with a cutoff of 520 eV, the single k-point (0.25, 0.25), Gaussian smearing of 0.02 eV, a dipole correction, and no spin unless a note says so. A value is r²SCAN+rVV10's unless it names another method.", "vibrations": "Each method's force constants are from central differences of its forces, at ±0.03 Å, or ±0.015 Å for an H on C, N, O, F or another H. Only the atoms whose positions are listed move: the added and the reacting groups, some other groups whose bond to H the step stretches, shortens or turns, and some of the atoms that hold them. The others are held in place, and atoms that a translation of the slab relates share their constants.", "bands": "A band gathers nearby modes with one assignment, and gives their summed intensity and their mean wavenumber, weighted by the intensities of r²SCAN+rVV10's modes. Another method's modes, and those with every moving H replaced by D, are matched by overlap, and left out where that is poor. Modes under 300 cm⁻¹ aren't given, nor the slab's own, nor most that are dark because like groups move out of phase. A band's coupling is the kinetic energy that the held neighbours would have as free masses, as a share of its own. It's stated from 4%, where the band is less sure, and the band is left out from 8%, or from 30% for a ligand's own motion. Some that are given still lie among the slab's own phonons, and would mix with them.", "assignments": "Our code makes the assignments, by each bond's share of the potential energy and the bends' kinetic energies. Shares are rough for bends, and for bonds in a ring or a bridge, so a name with a share under half is unsure too. “On” lists a group's bonded neighbours, and a dash says nothing of a bond's order. A force constant is the Cartesian one between the bond's two atoms, along the bond, and not a valence one.", "intensities": "An intensity is the usual double-harmonic one, per mole of cells, for only the named directions of the field. The normal one is from the slope of the whole cell's dipole, so it includes the slab's screening, and is that for a field in the vacuum. That slope is found from the forces in fields of ±0.1 V/Å. The in-plane one sums both directions, from PBEsol's Born charges by perturbation theory, with no dipole correction. These are rough on so few k-points, and what their sum misses zero by is taken off the slab's own heavy atoms. ", "anharmonicity": "“With anharmonicity” is an estimate for stretches of H, which takes each bond as a Morse oscillator whose exponent is from DFT's forces at ±0.06 Å, with one exponent for all of a carbon's H. It's rough for hydrogen-bonded groups."}, "known_errors": ["Against 31 measured bands of groups on semiconductors, r²SCAN+rVV10's wavenumbers (with anharmonicity for stretches of H, and otherwise harmonic) are a median 0.6% off, or 12 cm⁻¹, with 12 too high. 30 are within 6%, and the worst is 7% off. Of 23 differences of 20 cm⁻¹ or more between like bands, 23 have the right sign, and their median error is 30%. That passed our marks, which were a median of 2.5%, nine in ten within 6%, four signs in five, and differences to 50%.", "Intensities weren't checked on surfaces. In 21 measured bands of 8 small gases, r²SCAN+rVV10's are a median 18% off, and lie between 0.7 and 1.6 times the measured ones, which are themselves unsure by 10 to 20%.", "On 10 structures, letting one more shell of atoms move moved the bands above 1200 cm⁻¹ by a median of under 0.1% (at most 0.9%), and moved or split the lower ones by a median 0.7% (at most 7.4%). The former's intensities of over 10 km/mol changed by a median of under 1% (at most 87%).", "On 10 structures, a cutoff of 800 eV with finer grids (or on a metal a finer k-mesh and semicore shells) moved the bands above 1200 cm⁻¹ by a median 0.4% (at most 0.9%), and moved or split the lower ones by a median 0.2% (at most 2.1%). The former's intensities of over 10 km/mol changed by a median 3% (at most 25%).", "Wavenumbers are unscaled, and are for this one structure at rest, with its periodic images moving in phase. Overtones, Fermi resonances, line widths, temperature, other conformers and sites, and coupling to groups that are held are all left out."], "before_the_step": {"moving_atoms": "Ge₂H₄", "modes_given": "11 of 18", "bands": [{"assignment": "Ge–H stretch of GeH₂ on two Si", "at": "Ge11 Ge12", "modes": 4, "harmonic_per_cm": {"r²SCAN+rVV10": 2095, "rev-vdW-DF2": 2011, "PBEsol": 2019}, "range_per_cm": [2082, 2128], "by_field_per_cm": {"normal": 2108, "in_plane": 2095}, "with_anharmonicity_per_cm": 2016, "harmonic_with_D_per_cm": 1491, "normal_intensity_km_per_mol": {"r²SCAN+rVV10": 38, "rev-vdW-DF2": 35, "PBEsol": 33}, "in_plane_intensity_km_per_mol": {"PBEsol": 680}, "bond_Å": {"r²SCAN+rVV10": 1.535, "rev-vdW-DF2": 1.548, "PBEsol": 1.545}, "force_constant_eV_per_Å2": 15.2}, {"assignment": "scissor of GeH₂ on two Si", "at": "Ge11 Ge12", "modes": 2, "harmonic_per_cm": {"r²SCAN+rVV10": 847, "rev-vdW-DF2": 814, "PBEsol": 796}, "range_per_cm": [838, 856], "by_field_per_cm": {"normal": 856, "in_plane": 838}, "harmonic_with_D_per_cm": 603, "normal_intensity_km_per_mol": {"r²SCAN+rVV10": 20, "rev-vdW-DF2": 18, "PBEsol": 15}, "in_plane_intensity_km_per_mol": {"PBEsol": 20}}, {"assignment": "wag of GeH₂ on two Si", "at": "Ge11 Ge12", "share_percent": 75, "mixed_with": "twist of GeH₂ on two Si (25%)", "modes": 2, "harmonic_per_cm": {"r²SCAN+rVV10": 594, "rev-vdW-DF2": 566, "PBEsol": 567}, "range_per_cm": [585, 594], "harmonic_with_D_per_cm": 426, "normal_intensity_km_per_mol": {"r²SCAN+rVV10": 0.0, "rev-vdW-DF2": 0.0, "PBEsol": 0.0}, "in_plane_intensity_km_per_mol": {"PBEsol": 1200}}, {"assignment": "twist of GeH₂ on two Si", "at": "Ge11 Ge12", "share_percent": 74, "mixed_with": "wag of GeH₂ on two Si (26%)", "modes": 2, "harmonic_per_cm": {"r²SCAN+rVV10": 573, "rev-vdW-DF2": 551, "PBEsol": 553}, "range_per_cm": [564, 574], "harmonic_with_D_per_cm": 406, "normal_intensity_km_per_mol": {"r²SCAN+rVV10": 0.0, "rev-vdW-DF2": 0.0, "PBEsol": 0.0}, "in_plane_intensity_km_per_mol": {"PBEsol": 330}}, {"assignment": "rock of GeH₂ on two Si", "at": "Ge11 Ge12", "coupling_percent": 4, "modes": 1, "harmonic_per_cm": {"r²SCAN+rVV10": 384, "rev-vdW-DF2": 370, "PBEsol": 348}, "harmonic_with_D_per_cm": 277, "normal_intensity_km_per_mol": {"r²SCAN+rVV10": 0.1, "rev-vdW-DF2": 0.1, "PBEsol": 0.1}, "in_plane_intensity_km_per_mol": {"PBEsol": 0.0}}], "agreement": "rev-vdW-DF2's wavenumbers lie a mean 4.0% below r²SCAN+rVV10's, and it agrees on the order of 2 of 2 pairs of bands 20 to 200 cm⁻¹ apart. PBEsol's wavenumbers lie a mean 5.4% below r²SCAN+rVV10's, and it agrees on the order of 2 of 2 pairs of bands 20 to 200 cm⁻¹ apart.", "positions_Å": "Ge11 7.55 7.69 13.88; Ge12 11.66 7.69 13.88; H145 6.13 7.69 14.46; H146 13.09 7.69 14.46; H161 8.51 7.69 15.07; H162 10.70 7.69 15.07"}, "after_the_step": {"moving_atoms": "Ge₂H₂", "modes_given": "6 of 12", "bands": [{"assignment": "Ge–H stretch of GeH on Ge and two Si", "at": "Ge11 Ge12", "modes": 2, "harmonic_per_cm": {"r²SCAN+rVV10": 2074, "rev-vdW-DF2": 1982, "PBEsol": 2013}, "range_per_cm": [2071, 2077], "by_field_per_cm": {"normal": 2077, "in_plane": 2071}, "with_anharmonicity_per_cm": 1993, "harmonic_with_D_per_cm": 1476, "normal_intensity_km_per_mol": {"r²SCAN+rVV10": 53, "rev-vdW-DF2": 51, "PBEsol": 42}, "in_plane_intensity_km_per_mol": {"PBEsol": 76}, "bond_Å": {"r²SCAN+rVV10": 1.538, "rev-vdW-DF2": 1.553, "PBEsol": 1.546}, "force_constant_eV_per_Å2": 15.2}, {"assignment": "bend of GeH on Ge and two Si", "at": "Ge11 Ge12", "modes": 4, "harmonic_per_cm": {"r²SCAN+rVV10": 569, "rev-vdW-DF2": 541, "PBEsol": 543}, "range_per_cm": [540, 575], "harmonic_with_D_per_cm": 406, "normal_intensity_km_per_mol": {"r²SCAN+rVV10": 0.2, "rev-vdW-DF2": 0.2, "PBEsol": 0.1}, "in_plane_intensity_km_per_mol": {"PBEsol": 1300}}], "agreement": "rev-vdW-DF2's wavenumbers lie a mean 4.7% below r²SCAN+rVV10's. PBEsol's wavenumbers lie a mean 3.8% below r²SCAN+rVV10's.", "positions_Å": "Ge11 8.36 7.69 13.78; Ge12 10.86 7.69 13.78; H145 7.80 7.69 15.21; H146 11.41 7.69 15.21"}, "difference_spectrum": {"about": "r²SCAN+rVV10's harmonic spectrum of the moving groups alone, after the step less before, for a field along the normal, with Gaussian lines 20 cm⁻¹ wide at half height. These are its largest peaks above 950 cm⁻¹ that come from the bands given, each as the km/mol of one line of the same height. A band that only shifts makes a loss beside a gain, though one of the two can be too low or too weak to be listed. Gases aren't included. Nor are any groups that were held, whose intensities can change by as much or more, as an adsorbate screens or turns them.", "peaks": [{"per_cm": 2128, "loss": 21, "mostly": "Ge–H stretch of GeH₂ on two Si"}, {"per_cm": 2075, "gain": 40, "mostly": "Ge–H stretch of GeH on Ge and two Si"}], "held_groups": "By PBEsol's forces in fields of ±0.1 V/Å, and with each bond as a local mode, the held bonds' stretches' summed normal intensity goes from 180 to 185 km/mol for 14 Si–H."}, "run_times": ["r²SCAN+rVV10 relaxation in VASP, after a rough warm-up in PBEsol, 2 runs (160 to 162 atoms): 809 to 1,005 s each on 32 vCPUs (AMD EPYC).", "r²SCAN+rVV10 force constants and dipole derivatives by finite differences in VASP, after a rough warm-up in PBEsol, 3 runs (160 to 162 atoms): 4,992 to 11,592 s each on 32 vCPUs (AMD EPYC).", "r²SCAN+rVV10 forces in two fields along the normal in VASP, after a rough warm-up in PBEsol, 2 runs (160 to 162 atoms): 977 to 1,286 s each on 32 vCPUs (AMD EPYC).", "rev-vdW-DF2 relaxation in VASP, after a rough warm-up in PBEsol, 2 runs (160 to 162 atoms): 1,266 to 1,713 s each on 16 vCPUs (AMD EPYC).", "rev-vdW-DF2 force constants and dipole derivatives by finite differences in VASP, after a rough warm-up in PBEsol, 2 runs (160 to 162 atoms): 9,232 to 15,654 s each on 16 vCPUs (AMD EPYC).", "rev-vdW-DF2 forces in two fields along the normal in VASP, after a rough warm-up in PBEsol, 2 runs (160 to 162 atoms): 1,014 to 1,180 s each on 16 vCPUs (Intel Xeon).", "PBEsol relaxation in VASP, after a rough warm-up in PBEsol, 2 runs (160 to 162 atoms): 369 to 582 s each on 16 vCPUs (AMD EPYC).", "PBEsol force constants and dipole derivatives by finite differences in VASP, after a rough warm-up in PBEsol, 2 runs (160 to 162 atoms): 4,137 to 5,788 s each on 16 vCPUs (AMD EPYC).", "PBEsol Born charges by perturbation theory in VASP, after a rough warm-up in PBEsol, 2 runs (160 to 162 atoms): 3,635 to 4,103 s each on 16 vCPUs (AMD EPYC).", "PBEsol forces in two fields along the normal in VASP, after a rough warm-up in PBEsol, 2 runs (160 to 162 atoms): 509 to 559 s each on 16 vCPUs (AMD EPYC)."]}